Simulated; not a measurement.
{"formula": "Cs2LiRuCl6", "space_group": "P-3m1", "property": "effective masses", "method": {"name": "r²SCAN+rVV10 without spin–orbit coupling or phonons, as the bare bands' conductivity masses, averaged over each edge's carriers at 300 K", "program": "The DFT code and BoltzTraP2 26.3.1"}, "notes": ["A carrier's mass is the harmonic mean over directions.", "The distance to the next band is the least at one k-point, among the states within 0.1 eV of the edge.", "The masses are averaged over magnetic domains.", "The moments are held in their order, which a real crystal may have lost at 300 K. Another order, even of nearly the same energy, can halve or double a heavy mass.", "Values are capped at 50 mₑ. A heavier mass is only rough, and the interpolation's noise can make it far too light.", "The remaining notes are on the crystal's structure and ground state.", "Without a U, the gap in r²SCAN+rVV10 of a compound with moments on an open d shell can be several times too narrow.", "r²SCAN+rVV10 can choose the wrong magnetic order, or give one to a crystal that really has none."], "caution": "Some of these results are doubtful; see the notes after them.", "structure": {"cell": {"a": 7.113, "c": 5.96}, "sites": [["Cs", "2d", "1/3", "2/3", 0.246], ["Li", "1a", 0, 0, 0], ["Ru", "1b", 0, 0, 0.5], ["Cl", "6i", 0.1571, 0.8429, 0.7325]], "relaxed_in": "r²SCAN+rVV10", "starting_structure": "a calculated one, made by putting other elements into a structure from the Materials Project or the Crystallography Open Database and relaxing it with the learned potential PET-OMat"}, "values": {"electron_mass_mₑ": 12, "electron_masses_by_direction_mₑ": {"in the ab plane": 8.0, "along c": "over 50"}, "electron_density_of_states_mass_mₑ": 11, "effective_density_of_conduction_states_at_300_K_per_cm3": 9.7e+20, "distance_to_the_next_conduction_band_of_its_spin_eV": 1.2, "hole_mass_mₑ": 9.6, "hole_masses_by_direction_mₑ": {"in the ab plane": 9.9, "along c": 9.2}, "hole_density_of_states_mass_mₑ": 6.8, "effective_density_of_valence_states_at_300_K_per_cm3": 4.5e+20, "distance_to_the_next_valence_band_of_its_spin_eV": 0.0}, "ground_state": {"method": "r²SCAN+rVV10", "program": "dft", "energy_above_hull_meV_per_atom": 0, "magnetic_order": "antiferromagnetic", "kind_of_order_is_decided_in_this_method": false}, "notes_on_the_results": {"notes": ["Electrons: 7.95 mₑ in the ab plane and 840 along c, with a harmonic mean of 11.9. Their density-of-states mass, with all bands and valleys, is 11.5 mₑ. At the edge's own wavevector, the next band of its spin lies 1.34 eV higher. Among the states within 0.1 eV of the edge, that vertical distance falls to about 1.20 eV.", "The gap of these bands, 0.61 eV, is well under HSE06's, 2.10, so their edges may be other states than the real ones, or have other shapes.", "The magnetic cell is twice as large as the crystal's primitive cell. That folds the bands, so the next band can be the same one, brought from another wavevector.", "The remaining notes are on the crystal's structure and ground state.", "The magnetic order is undecided, since the lowest states are too close to rank with confidence.", "In its magnetic order, a distortion strains the crystal by up to 0.3% and shifts atoms by up to 0.02 Å, which is averaged out in the structure that is given.", "The ground state leaves out spin–orbit coupling, which is strong on Ru, and can change or remove the moments, and with them the order and any gap."], "on_the_method": {"known_error": "We have no test on magnets or on bands as narrow as its electrons' and holes', whose masses depend strongly on the functional, and whose real carriers often hop as small polarons."}}, "run_times": {"this_property": ["r²SCAN+rVV10 single point with band energies, 4 runs (20 atoms, 96 k-points, spin-polarised): from 46 s (bands at 32 k-points) to 2.1 min (bands at 320 k-points) on 16 vCPUs (Intel Xeon), summing to 5.6 min.", "BoltzTraP2, band interpolation and Boltzmann transport (20 atoms, 10 bands, 205 irreducible k-points): 3 s on 4 vCPUs (AMD EPYC).", "Together these used 90 vCPU-minutes."]}}